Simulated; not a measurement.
{"series": "Capture at the levels of Al_C–S_C in diamond", "what_changes": "the charge", "about": "These values are gathered from the members' own records, and the series may have further members that aren't given here. A pair of members is compared in the methods that have both. The methods disagree on it if two put it in opposite orders, each by more than any stated margin, and it's otherwise too close to tell if one is within that margin. Signs are counted likewise. A percentage is null where the mean size is within the margin. Agreement between methods doesn't show that they're right.", "quantities": [{"quantity": "the level above the valence band, in eV", "methods_and_checks": ["DFT, in supercells of 120 to 224 sites, with the screened hybrid HSE06, r²SCAN with 1/ε∞ of exact exchange (DD-r²SCAN), the middle-range hybrid HISS and plain r²SCAN. Each has its own band edges and its own curves, along the line between the two charges' minima. A small v is a vacancy. HSE06's levels passed their lab check, missing 55 measured ones, mostly in Si, Ge and GaN, by 0.13 eV on average (10% of the gap), while HISS's and r²SCAN's failed it. HSE06's differences within a host missed by 0.14 eV, nearly their own mean size, its only three in oxides were about 0.4 eV too shallow, and no gate oxide or silicon nitride was checked."], "members": [{"member": "(+1/0)", "HSE06": 3.96, "DD-r²SCAN": 4.06, "HISS": 4.36, "r²SCAN": 3.41}, {"member": "(0/-1)", "HSE06": 4.48, "DD-r²SCAN": 4.7, "HISS": 5.02, "r²SCAN": 3.96}], "agreement": {"margin": 0.03, "all methods": {"on_each_member's_sign": {"agree": 2, "disagree": 0}, "on_each_pair's_order": {"agree": 1, "disagree": 0}}, "DD-r²SCAN against HSE06": {"on_each_member's_sign": {"agree": 2, "disagree": 0}, "on_each_pair's_order": {"agree": 1, "disagree": 0}, "mean_difference": 0.16, "mean_absolute_difference_as_percent_of_the_mean_size": 3.8, "mean_absolute_difference_in_changes_between_members_as_percent_of_their_mean_size": 23.1}, "HISS against HSE06": {"on_each_member's_sign": {"agree": 2, "disagree": 0}, "on_each_pair's_order": {"agree": 1, "disagree": 0}, "mean_difference": 0.47, "mean_absolute_difference_as_percent_of_the_mean_size": 11.1, "mean_absolute_difference_in_changes_between_members_as_percent_of_their_mean_size": 26.9}, "r²SCAN against HSE06": {"on_each_member's_sign": {"agree": 2, "disagree": 0}, "on_each_pair's_order": {"agree": 1, "disagree": 0}, "mean_difference": -0.535, "mean_absolute_difference_as_percent_of_the_mean_size": 12.7, "mean_absolute_difference_in_changes_between_members_as_percent_of_their_mean_size": 5.8}}}, {"quantity": "the mean of the two charges' relaxation energies, in eV", "methods_and_checks": ["DFT, in supercells of 120 to 224 sites, with the screened hybrid HSE06, r²SCAN with 1/ε∞ of exact exchange (DD-r²SCAN), the middle-range hybrid HISS and plain r²SCAN. Each has its own band edges and its own curves, along the line between the two charges' minima. A small v is a vacancy. These missed their lab check: 20 in HSE06, mostly in GaN, were too large by 0.17 eV on average (53% of their mean), as an offset and not a factor, though changes within a host were good to 28%."], "members": [{"member": "(+1/0)", "HSE06": 0.71, "DD-r²SCAN": 0.71, "HISS": 0.8, "r²SCAN": 0.57}, {"member": "(0/-1)", "HSE06": 0.57, "DD-r²SCAN": 0.57, "HISS": 0.62, "r²SCAN": 0.52}], "agreement": {"margin": 0.03, "all methods": {"on_each_member's_sign": {"agree": 2, "disagree": 0}, "on_each_pair's_order": {"agree": 1, "disagree": 0}}, "DD-r²SCAN against HSE06": {"on_each_member's_sign": {"agree": 2, "disagree": 0}, "on_each_pair's_order": {"agree": 1, "disagree": 0}, "mean_difference": 0.0, "mean_absolute_difference_as_percent_of_the_mean_size": 0.0, "mean_absolute_difference_in_changes_between_members_as_percent_of_their_mean_size": 0.0}, "HISS against HSE06": {"on_each_member's_sign": {"agree": 2, "disagree": 0}, "on_each_pair's_order": {"agree": 1, "disagree": 0}, "mean_difference": 0.07, "mean_absolute_difference_as_percent_of_the_mean_size": 10.9, "mean_absolute_difference_in_changes_between_members_as_percent_of_their_mean_size": 28.6}, "r²SCAN against HSE06": {"on_each_member's_sign": {"agree": 2, "disagree": 0}, "on_each_pair's_order": {"agree": 1, "disagree": 0}, "mean_difference": -0.095, "mean_absolute_difference_as_percent_of_the_mean_size": 14.8, "mean_absolute_difference_in_changes_between_members_as_percent_of_their_mean_size": 64.3}}}]}